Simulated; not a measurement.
{"formula": "Fe5AlSi4", "space_group": "P4/mmm", "property": "magnetic ground state among collinear orders", "method": {"name": "r²SCAN", "program": "dft", "known_error": "On metals of V to Ni other than oxides and halides in our tests, it told rightly whether a magnet has a net moment or is an antiferromagnet in 82 of 96, made strong magnets' net moments 14% too large on average, and gave moments to 13 of 22 that have no magnetic order. Its competing phases and elements may have used one too. Put on one zero, their energies agreed within 0.13 meV per atom in nine of ten, but about one magnetic run in fifty ended in another state."}, "notes": ["r²SCAN puts the magnetic metals Cr, Fe and Co too low in energy beside many of their compounds, so one that has been made can seem unstable, most of all where that element is among its competing phases."], "structure": {"cell": {"a": 2.743, "c": 13.763}, "sites": [["Fe", "1a", 0, 0, 0], ["Fe", "2g", 0, 0, 0.1958], ["Fe", "2g", 0, 0, 0.3905], ["Al", "1d", 0.5, 0.5, 0.5], ["Si", "2h", 0.5, 0.5, 0.0995], ["Si", "2h", 0.5, 0.5, 0.2997]], "relaxed_in": "r²SCAN", "starting_structure": "a calculated one from the Alexandria database"}, "values": {"magnetic_order": "none", "kind_of_order_is_decided_in_this_method": true, "net_moment_μB_per_formula_unit": 0.0}, "ground_state": {"method": "r²SCAN", "program": "dft", "energy_above_hull_meV_per_atom": 18}, "notes_on_the_results": {"notes": ["No lower state came from starting with parallel or opposed spins."]}}